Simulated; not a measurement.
{"material": "amorphous Zn₀.₉Hf₀.₁O₁.₁ on GaN", "family": "amorphous insulators on GaN and silicon carbide", "design": {"channel": "GaN", "host": "Zn", "guest": "Hf", "share": 0.1, "nitrogen": 0}, "what": "one periodic stack of amorphous Zn₀.₉Hf₀.₁O₁.₁ and GaN(0001), with two interfaces", "formula": "Ga120Hf7Zn60H18N120O83", "method": "Quenched from the melt with the learned potential PET-MAD, and partly relaxed in r²SCAN with the channel's inner planes held. The barriers use this stack's line-up, HSE06 edges for the channel, and dielectric-dependent PBE0 edges for the vibrating glass. The channel is two mirrored halves, whose backs are capped with hydrogen and face each other across a gap.", "check_against_measurements": {"summary": "Barriers for holes were compared with 18 photoemission values from three groups, mostly of simple oxides on GaN. A change of insulator within one group's values was 0.63 eV off, against 1.03 eV for predicting no change, but among the metal oxides alone it was hardly better than predicting no change. Barriers for electrons failed the same check (1.6 eV off, no better than no change), and oxynitrides, the interface's own dipole and the other properties are unchecked.", "properties": {"barrier for holes": {"bar": "missed, with an error in a change of 0.63 eV, where 0.5 was allowed and predicting no change gives 1.03", "least_change_taken_as_resolved": "0.65 eV"}}, "failed": {"barrier for electrons": "an error in a change of 1.63 eV, against a bar of 0.50 and 1.60 for predicting no change"}}, "known_limit": "Against 12 measured cases on GaN and SiC, ten of this method's conduction edges were within about 0.8 eV, as often high as low. MgO's was about 3 eV too low, and that of an oxide of Al and Ti 1.5 eV too high. So a change in the barrier for electrons between insulators was no better than predicting none.", "caveats": ["By our own rule, a cell is partly crystallised if its cations' strongest Bragg peak is over half a perfect crystal's. Glassy ones have 0.15 to 0.4 of it, and some lie between.", "The hybrid's gaps of these glasses can miss those of real films by about 2 eV either way. Silica's is 9.9 eV against a measured 8.9 (Afanas'ev and Stesmans, 2000), and MgO's barriers on GaN are 2.3 eV for holes and 0.1 for electrons, against a measured 1.2 and 2.8 (Supardan and colleagues, 2019)."], "against_photoemission": "This very pair wasn't compared. In the check's ZnO on GaN, the barrier for holes is 0.71 eV below one group's measured value. This design may miss by another amount.", "quench_ps": 14.7, "partly_crystallised": false, "strongest_bragg_peak_of_the_cations": 0.42, "barriers_ev": {"electrons": -0.497, "holes": 0.722}, "r2scan_gap_at_one_k_point_ev": 1.722, "largest_force_left_ev_angstrom": 0.088, "structure_from_learned_potential": {"lattice_angstrom": [[9.567, 5.524, 0.0], [-9.567, 5.524, 0.0], [0.0, 0.0, 48.838]], "sites_fractional": [["Ga", 0.0008, 0.4989, 0.5739], ["Ga", 0.1723, 0.8338, 0.5744], ["Ga", 0.0012, 0.9983, 0.5749], ["Ga", 0.1665, 0.3335, 0.5744], ["Ga", 0.3336, 0.6621, 0.5728], ["Ga", 0.3327, 0.166, 0.5748], ["Ga", 0.5019, 0.4976, 0.5751], ["Ga", 0.6689, 0.8308, 0.5759], ["Ga", 0.504, 0.9985, 0.5736], ["Ga", 0.6688, 0.3309, 0.5753], ["Ga", 0.8342, 0.6657, 0.5756], ["Ga", 0.8352, 0.1655, 0.5745], ["N", 0.1675, 0.6654, 0.5608], ["N", 0.3364, 0.0004, 0.5615], ["N", 0.1662, 0.1656, 0.5616], ["N", 0.3356, 0.4961, 0.5609], ["N", 0.5034, 0.831, 0.5615], ["N", 0.5024, 0.3315, 0.5619], ["N", 0.6689, 0.6655, 0.5621], ["N", 0.8332, 0.9972, 0.5618], ["N", 0.6691, 0.1666, 0.5613], ["N", 0.8326, 0.4993, 0.5619], ["N", 0.0022, 0.8308, 0.5622], ["N", 0.0003, 0.3329, 0.5611], ["Ga", 0.1666, 0.6666, 0.5211], ["Ga", 0.3337, 0.0002, 0.5215], ["Ga", 0.1666, 0.1665, 0.5216], ["Ga", 0.3337, 0.499, 0.5212], ["Ga", 0.5011, 0.8332, 0.5214], ["Ga", 0.5005, 0.3331, 0.5218], ["Ga", 0.667, 0.6667, 0.5218], ["Ga", 0.8331, 0.9994, 0.5217], ["Ga", 0.6673, 0.1672, 0.5214], ["Ga", 0.8329, 0.5, 0.5217], ["Ga", 0.0001, 0.8328, 0.5218], ["Ga", 0.0001, 0.3332, 0.5213], ["N", 0.0, 0.5, 0.5082], ["N", 0.1667, 0.8333, 0.5082], ["N", 0.0, 0.0, 0.5082], ["N", 0.1667, 0.3333, 0.5082], ["N", 0.3333, 0.6667, 0.5082], ["N", 0.3333, 0.1667, 0.5082], ["N", 0.5, 0.5, 0.5082], ["N", 0.6667, 0.8333, 0.5082], ["N", 0.5, 0.0, 0.5082], ["N", 0.6667, 0.3333, 0.5082], ["N", 0.8333, 0.6667, 0.5082], ["N", 0.8333, 0.1667, 0.5082], ["Ga", 0.0, 0.5, 0.4681], ["Ga", 0.1667, 0.8333, 0.4681], ["Ga", 0.0, 0.0, 0.4681], ["Ga", 0.1667, 0.3333, 0.4681], ["Ga", 0.3333, 0.6667, 0.4681], ["Ga", 0.3333, 0.1667, 0.4681], ["Ga", 0.5, 0.5, 0.4681], ["Ga", 0.6667, 0.8333, 0.4681], ["Ga", 0.5, 0.0, 0.4681], ["Ga", 0.6667, 0.3333, 0.4681], ["Ga", 0.8333, 0.6667, 0.4681], ["Ga", 0.8333, 0.1667, 0.4681], ["N", 0.1667, 0.6667, 0.455], ["N", 0.3333, 1.0, 0.455], ["N", 0.1667, 0.1667, 0.455], ["N", 0.3333, 0.5, 0.455], ["N", 0.5, 0.8333, 0.455], ["N", 0.5, 0.3333, 0.455], ["N", 0.6667, 0.6667, 0.455], ["N", 0.8333, 1.0, 0.455], ["N", 0.6667, 0.1667, 0.455], ["N", 0.8333, 0.5, 0.455], ["N", 0.0, 0.8333, 0.455], ["N", 1.0, 0.3333, 0.455], ["Ga", 0.1667, 0.6667, 0.415], ["Ga", 0.3333, 1.0, 0.415], ["Ga", 0.1667, 0.1667, 0.415], ["Ga", 0.3333, 0.5, 0.415], ["Ga", 0.5, 0.8333, 0.415], ["Ga", 0.5, 0.3333, 0.415], ["Ga", 0.6667, 0.6667, 0.415], ["Ga", 0.8333, 1.0, 0.415], ["Ga", 0.6667, 0.1667, 0.415], ["Ga", 0.8333, 0.5, 0.415], ["Ga", 0.0, 0.8333, 0.415], ["Ga", 1.0, 0.3333, 0.415], ["N", 0.0, 0.5, 0.4019], ["N", 0.1667, 0.8333, 0.4019], ["N", 0.0, 0.0, 0.4019], ["N", 0.1667, 0.3333, 0.4019], ["N", 0.3333, 0.6667, 0.4019], ["N", 0.3333, 0.1667, 0.4019], ["N", 0.5, 0.5, 0.4019], ["N", 0.6667, 0.8333, 0.4019], ["N", 0.5, 0.0, 0.4019], ["N", 0.6667, 0.3333, 0.4019], ["N", 0.8333, 0.6667, 0.4019], ["N", 0.8333, 0.1667, 0.4019], ["Ga", 0.0, 0.5, 0.3618], ["Ga", 0.1667, 0.8333, 0.3618], ["Ga", 0.0, 0.0, 0.3618], ["Ga", 0.1667, 0.3333, 0.3618], ["Ga", 0.3333, 0.6667, 0.3618], ["Ga", 0.3333, 0.1667, 0.3618], ["Ga", 0.5, 0.5, 0.3618], ["Ga", 0.6667, 0.8333, 0.3618], ["Ga", 0.5, 0.0, 0.3618], ["Ga", 0.6667, 0.3333, 0.3618], ["Ga", 0.8333, 0.6667, 0.3618], ["Ga", 0.8333, 0.1667, 0.3618], ["N", 0.1667, 0.6667, 0.3487], ["N", 0.3333, 1.0, 0.3487], ["N", 0.1667, 0.1667, 0.3487], ["N", 0.3333, 0.5, 0.3487], ["N", 0.5, 0.8333, 0.3487], ["N", 0.5, 0.3333, 0.3487], ["N", 0.6667, 0.6667, 0.3487], ["N", 0.8333, 1.0, 0.3487], ["N", 0.6667, 0.1667, 0.3487], ["N", 0.8333, 0.5, 0.3487], ["N", 0.0, 0.8333, 0.3487], ["N", 1.0, 0.3333, 0.3487], ["H", 0.3333, 1.0, 0.3278], ["H", 0.1667, 0.1667, 0.3278], ["H", 0.3333, 0.5, 0.3278], ["H", 0.5, 0.8333, 0.3278], ["H", 0.6667, 0.6667, 0.3278], ["H", 0.6667, 0.1667, 0.3278], ["H", 0.8333, 0.5, 0.3278], ["H", 0.0, 0.8333, 0.3278], ["H", 1.0, 0.3333, 0.3278], ["Ga", 0.0037, 0.5049, 0.0003], ["Ga", 0.1683, 0.8367, 0.9989], ["Ga", 0.0036, 0.0066, 0.9992], ["Ga", 0.1662, 0.3345, 0.0006], ["Ga", 0.3348, 0.6689, 0.0023], ["Ga", 0.3357, 0.1678, 0.9995], ["Ga", 0.4981, 0.5015, 0.0018], ["Ga", 0.6685, 0.835, 0.9979], ["Ga", 0.5026, 0.0036, 0.0006], ["Ga", 0.667, 0.3355, 0.002], ["Ga", 0.8324, 0.6675, 1.0], ["Ga", 0.8334, 0.1665, 0.9988], ["N", 0.1683, 0.6717, 0.0135], ["N", 0.3338, 0.0011, 0.013], ["N", 0.1694, 0.1691, 0.013], ["N", 0.3315, 0.5003, 0.0144], ["N", 0.5044, 0.8364, 0.0131], ["N", 0.4991, 0.3347, 0.0138], ["N", 0.6673, 0.6694, 0.0127], ["N", 0.8341, 0.0005, 0.0121], ["N", 0.6698, 0.169, 0.0135], ["N", 0.8358, 0.504, 0.0134], ["N", 0.0002, 0.8364, 0.012], ["N", 0.9985, 0.3343, 0.0128], ["Ga", 0.1667, 0.6676, 0.0533], ["Ga", 0.3332, 1.0, 0.0529], ["Ga", 0.1672, 0.1668, 0.053], ["Ga", 0.3328, 0.4996, 0.0538], ["Ga", 0.5015, 0.8341, 0.0531], ["Ga", 0.4994, 0.333, 0.0535], ["Ga", 0.6672, 0.6677, 0.053], ["Ga", 0.8333, 0.9999, 0.0525], ["Ga", 0.6676, 0.1668, 0.0533], ["Ga", 0.834, 0.5008, 0.0533], ["Ga", 0.0004, 0.834, 0.0525], ["Ga", 0.9995, 0.3332, 0.0529], ["N", 0.0, 0.5, 0.0663], ["N", 0.1667, 0.8333, 0.0663], ["N", 0.0, 0.0, 0.0663], ["N", 0.1667, 0.3333, 0.0663], ["N", 0.3333, 0.6667, 0.0663], ["N", 0.3333, 0.1667, 0.0663], ["N", 0.5, 0.5, 0.0663], ["N", 0.6667, 0.8333, 0.0663], ["N", 0.5, 0.0, 0.0663], ["N", 0.6667, 0.3333, 0.0663], ["N", 0.8333, 0.6667, 0.0663], ["N", 0.8333, 0.1667, 0.0663], ["Ga", 0.0, 0.5, 0.1064], ["Ga", 0.1667, 0.8333, 0.1064], ["Ga", 0.0, 0.0, 0.1064], ["Ga", 0.1667, 0.3333, 0.1064], ["Ga", 0.3333, 0.6667, 0.1064], ["Ga", 0.3333, 0.1667, 0.1064], ["Ga", 0.5, 0.5, 0.1064], ["Ga", 0.6667, 0.8333, 0.1064], ["Ga", 0.5, 0.0, 0.1064], ["Ga", 0.6667, 0.3333, 0.1064], ["Ga", 0.8333, 0.6667, 0.1064], ["Ga", 0.8333, 0.1667, 0.1064], ["N", 0.1667, 0.6667, 0.1195], ["N", 0.3333, 1.0, 0.1195], ["N", 0.1667, 0.1667, 0.1195], ["N", 0.3333, 0.5, 0.1195], ["N", 0.5, 0.8333, 0.1195], ["N", 0.5, 0.3333, 0.1195], ["N", 0.6667, 0.6667, 0.1195], ["N", 0.8333, 1.0, 0.1195], ["N", 0.6667, 0.1667, 0.1195], ["N", 0.8333, 0.5, 0.1195], ["N", 0.0, 0.8333, 0.1195], ["N", 1.0, 0.3333, 0.1195], ["Ga", 0.1667, 0.6667, 0.1595], ["Ga", 0.3333, 1.0, 0.1595], ["Ga", 0.1667, 0.1667, 0.1595], ["Ga", 0.3333, 0.5, 0.1595], ["Ga", 0.5, 0.8333, 0.1595], ["Ga", 0.5, 0.3333, 0.1595], ["Ga", 0.6667, 0.6667, 0.1595], ["Ga", 0.8333, 1.0, 0.1595], ["Ga", 0.6667, 0.1667, 0.1595], ["Ga", 0.8333, 0.5, 0.1595], ["Ga", 0.0, 0.8333, 0.1595], ["Ga", 1.0, 0.3333, 0.1595], ["N", 0.0, 0.5, 0.1726], ["N", 0.1667, 0.8333, 0.1726], ["N", 0.0, 0.0, 0.1726], ["N", 0.1667, 0.3333, 0.1726], ["N", 0.3333, 0.6667, 0.1726], ["N", 0.3333, 0.1667, 0.1726], ["N", 0.5, 0.5, 0.1726], ["N", 0.6667, 0.8333, 0.1726], ["N", 0.5, 0.0, 0.1726], ["N", 0.6667, 0.3333, 0.1726], ["N", 0.8333, 0.6667, 0.1726], ["N", 0.8333, 0.1667, 0.1726], ["Ga", 0.0, 0.5, 0.2127], ["Ga", 0.1667, 0.8333, 0.2127], ["Ga", 0.0, 0.0, 0.2127], ["Ga", 0.1667, 0.3333, 0.2127], ["Ga", 0.3333, 0.6667, 0.2127], ["Ga", 0.3333, 0.1667, 0.2127], ["Ga", 0.5, 0.5, 0.2127], ["Ga", 0.6667, 0.8333, 0.2127], ["Ga", 0.5, 0.0, 0.2127], ["Ga", 0.6667, 0.3333, 0.2127], ["Ga", 0.8333, 0.6667, 0.2127], ["Ga", 0.8333, 0.1667, 0.2127], ["N", 0.1667, 0.6667, 0.2258], ["N", 0.3333, 1.0, 0.2258], ["N", 0.1667, 0.1667, 0.2258], ["N", 0.3333, 0.5, 0.2258], ["N", 0.5, 0.8333, 0.2258], ["N", 0.5, 0.3333, 0.2258], ["N", 0.6667, 0.6667, 0.2258], ["N", 0.8333, 1.0, 0.2258], ["N", 0.6667, 0.1667, 0.2258], ["N", 0.8333, 0.5, 0.2258], ["N", 0.0, 0.8333, 0.2258], ["N", 1.0, 0.3333, 0.2258], ["H", 0.3333, 1.0, 0.2467], ["H", 0.1667, 0.1667, 0.2467], ["H", 0.3333, 0.5, 0.2467], ["H", 0.5, 0.8333, 0.2467], ["H", 0.6667, 0.6667, 0.2467], ["H", 0.6667, 0.1667, 0.2467], ["H", 0.8333, 0.5, 0.2467], ["H", 0.0, 0.8333, 0.2467], ["H", 1.0, 0.3333, 0.2467], ["Zn", 0.6746, 0.0056, 0.6337], ["Zn", 0.1069, 0.2224, 0.7805], ["Zn", 0.2136, 0.9961, 0.7804], ["Hf", 0.4829, 0.4786, 0.8854], ["O", 0.9846, 0.2099, 0.9105], ["Zn", 0.3677, 0.1673, 0.7245], ["Zn", 0.9075, 0.7165, 0.6891], ["Zn", 0.1531, 0.3409, 0.8913], ["Zn", 0.2445, 0.5347, 0.8396], ["Zn", 0.4422, 0.8962, 0.7833], ["Zn", 0.2322, 0.5677, 0.779], ["O", 0.4816, 0.6302, 0.9136], ["O", 0.824, 0.3539, 0.9221], ["O", 0.6679, 0.8318, 0.959], ["O", 0.0366, 0.4352, 0.864], ["Zn", 0.3184, 0.8847, 0.8426], ["O", 0.6734, 0.3248, 0.6144], ["Zn", 0.9329, 0.4345, 0.8302], ["Zn", 0.6901, 0.4703, 0.7942], ["O", 0.5082, 0.4975, 0.6131], ["Zn", 0.5006, 0.3423, 0.9464], ["Zn", 0.9638, 0.5751, 0.7451], ["O", 0.7791, 0.4869, 0.8328], ["O", 0.1622, 0.8405, 0.9605], ["O", 0.5172, 0.3044, 0.8072], ["O", 0.1921, 0.517, 0.7065], ["Zn", 0.6652, 0.4864, 0.6319], ["Hf", 0.8462, 0.8509, 0.64], ["O", 0.2946, 0.9009, 0.8033], ["Zn", 0.5049, 0.8437, 0.9459], ["Hf", 0.0188, 0.6724, 0.6349], ["Hf", 0.3207, 0.5026, 0.9403], ["Zn", 0.1134, 0.7199, 0.7969], ["Zn", 0.8351, 0.5003, 0.9463], ["Zn", 0.7652, 0.1539, 0.7841], ["Zn", 0.7442, 0.8305, 0.8825], ["O", 0.5538, 0.1935, 0.7176], ["Zn", 0.3203, 0.4744, 0.7285], ["O", 0.4989, 0.3153, 0.8682], ["O", 0.3462, 0.169, 0.9614], ["O", 0.2521, 0.9999, 0.7431], ["Zn", 0.1918, 0.164, 0.9391], ["O", 0.3557, 0.5082, 0.6571], ["O", 0.1605, 0.6404, 0.6572], ["Zn", 0.8719, 0.0178, 0.7365], ["Zn", 0.6761, 0.7803, 0.7092], ["O", 0.3844, 0.0664, 0.6608], ["O", 0.7074, 0.9755, 0.7132], ["O", 0.1734, 0.1823, 0.6549], ["O", 0.6644, 0.1308, 0.6658], ["Zn", 0.1568, 0.2189, 0.6911], ["O", 0.1804, 0.1336, 0.8031], ["O", 0.5909, 0.0528, 0.7669], ["Zn", 0.8269, 0.1285, 0.6847], ["O", 0.9935, 0.9902, 0.6124], ["O", 0.6324, 0.644, 0.8659], ["O", 0.5113, 0.9969, 0.6117], ["Zn", 0.7716, 0.659, 0.8393], ["O", 0.8333, 0.1627, 0.9604], ["O", 0.6354, 0.9164, 0.8921], ["O", 0.8464, 0.0167, 0.6553], ["O", 0.5168, 0.14, 0.9126], ["O", 0.4248, 0.7196, 0.782], ["O", 0.3317, 0.3104, 0.712], ["Zn", 0.8443, 0.7681, 0.7735], ["Zn", 0.5759, 0.2394, 0.6774], ["O", 0.0173, 0.02, 0.9607], ["Zn", 0.1888, 0.5001, 0.6342], ["Zn", 0.4362, 0.7652, 0.8914], ["O", 0.0124, 0.5193, 0.9624], ["O", 0.9651, 0.3344, 0.663], ["O", 0.761, 0.7435, 0.6762], ["O", 0.1653, 0.3385, 0.9627], ["Zn", 0.993, 0.3445, 0.9427], ["O", 0.0318, 0.6848, 0.7106], ["O", 0.5697, 0.3977, 0.6654], ["O", 0.3904, 0.8558, 0.7102], ["O", 0.6736, 0.8194, 0.615], ["Zn", 0.0201, 0.3225, 0.7354], ["O", 0.7697, 0.2533, 0.8154], ["Zn", 0.2016, 0.0267, 0.6427], ["O", 0.4867, 0.5038, 0.9639], ["Zn", 0.5603, 0.0004, 0.7287], ["O", 0.3038, 0.4408, 0.8672], ["O", 0.3014, 0.7192, 0.8616], ["O", 0.161, 0.3376, 0.6123], ["O", 0.1132, 0.5562, 0.8124], ["Zn", 0.659, 0.3401, 0.9], ["O", 0.6636, 0.3411, 0.9645], ["O", 0.338, 0.6647, 0.9646], ["O", 0.4821, 0.0636, 0.8526], ["O", 0.9933, 0.5039, 0.6118], ["Hf", 0.6188, 0.2632, 0.8375], ["O", 0.3363, 0.1724, 0.6126], ["O", 0.4758, 0.8114, 0.6565], ["O", 0.9207, 0.1559, 0.7673], ["O", 0.5136, 0.0119, 0.963], ["Zn", 0.8971, 0.301, 0.8891], ["O", 0.6966, 0.6553, 0.8006], ["Zn", 0.4669, 0.9616, 0.676], ["O", 0.2078, 0.0352, 0.9105], ["O", 0.8227, 0.8259, 0.7395], ["O", 0.1484, 0.6759, 0.7598], ["Zn", 0.7073, 0.3334, 0.7357], ["Zn", 0.1271, 0.6103, 0.8848], ["O", 0.1868, 0.3941, 0.7591], ["Zn", 0.3663, 0.1183, 0.8815], ["Zn", 0.3541, 0.3148, 0.8123], ["Zn", 0.0656, 0.951, 0.8274], ["Hf", 0.0239, 0.502, 0.6871], ["Zn", 0.8432, 0.3243, 0.6318], ["Zn", 0.6697, 0.1825, 0.9451], ["Zn", 0.5163, 0.635, 0.798], ["Zn", 0.596, 0.0604, 0.8842], ["Zn", 0.4702, 0.4693, 0.6841], ["Zn", 0.9906, 0.8388, 0.9472], ["O", 0.0247, 0.8448, 0.6548], ["O", 0.9, 0.3914, 0.7223], ["Zn", 0.2181, 0.8174, 0.728], ["Zn", 0.8753, 0.0338, 0.9361], ["O", 0.8271, 0.6649, 0.9607], ["O", 0.3186, 0.3423, 0.9173], ["O", 0.1948, 0.9618, 0.8569], ["O", 0.8357, 0.6653, 0.6154], ["O", 0.3555, 0.8277, 0.9212], ["Zn", 0.4935, 0.1543, 0.6266], ["O", 0.489, 0.6155, 0.7101], ["O", 0.0154, 0.8299, 0.7949], ["Zn", 0.181, 0.686, 0.9417], ["O", 0.7792, 0.4837, 0.7606], ["O", 0.9103, 0.8474, 0.8553], ["Zn", 0.4912, 0.6594, 0.6315], ["Zn", 0.3283, 0.3374, 0.6318], ["Zn", 0.3508, 0.9993, 0.9375], ["O", 0.6201, 0.4778, 0.9172], ["O", 0.1857, 0.8294, 0.6127], ["O", 0.9928, 0.1726, 0.7108], ["O", 0.8371, 0.1649, 0.6122], ["Zn", 0.3503, 0.8223, 0.6279], ["Hf", 0.0495, 0.879, 0.8881], ["Zn", 0.6534, 0.6564, 0.9419], ["O", 0.1712, 0.5133, 0.9174], ["Zn", 0.0094, 0.1664, 0.6316], ["O", 0.8869, 0.5472, 0.6647], ["O", 0.8926, 0.8786, 0.9129], ["O", 0.0473, 0.7133, 0.9015], ["Zn", 0.3685, 0.6743, 0.6873], ["O", 0.7264, 0.2585, 0.8717], ["O", 0.3328, 0.6548, 0.6102], ["O", 0.3425, 0.4774, 0.8112]]}, "structure_after_r2scan": {"lattice_angstrom": [[9.567, 5.524, 0.0], [-9.567, 5.524, 0.0], [0.0, 0.0, 48.838]], "sites_fractional": [["Ga", 0.9986, 0.4988, 0.5738], ["Ga", 0.1698, 0.833, 0.5745], ["Ga", 0.9991, 0.9978, 0.5751], ["Ga", 0.1646, 0.3334, 0.5746], ["Ga", 0.332, 0.662, 0.5727], ["Ga", 0.3307, 0.166, 0.5749], ["Ga", 0.5003, 0.4975, 0.5751], ["Ga", 0.6668, 0.8304, 0.5758], ["Ga", 0.502, 0.9984, 0.5736], ["Ga", 0.6667, 0.3308, 0.5753], ["Ga", 0.8319, 0.6652, 0.5756], ["Ga", 0.8333, 0.1654, 0.5745], ["N", 0.1658, 0.6652, 0.5608], ["N", 0.3344, 0.0002, 0.5616], ["N", 0.1642, 0.1654, 0.5617], ["N", 0.3339, 0.4959, 0.561], ["N", 0.5017, 0.831, 0.5614], ["N", 0.5006, 0.3312, 0.5618], ["N", 0.6672, 0.6655, 0.562], ["N", 0.8315, 0.997, 0.5618], ["N", 0.6674, 0.1665, 0.5612], ["N", 0.8307, 0.4991, 0.5618], ["N", 0.0003, 0.8306, 0.5622], ["N", 0.9986, 0.3328, 0.5611], ["Ga", 0.1664, 0.6666, 0.5212], ["Ga", 0.3334, 0.0003, 0.5216], ["Ga", 0.1663, 0.1666, 0.5217], ["Ga", 0.3335, 0.4989, 0.5213], ["Ga", 0.501, 0.8333, 0.5214], ["Ga", 0.5003, 0.3332, 0.5218], ["Ga", 0.6669, 0.6667, 0.5218], ["Ga", 0.8329, 0.9994, 0.5218], ["Ga", 0.6671, 0.1672, 0.5214], ["Ga", 0.8326, 0.5, 0.5217], ["Ga", 0.9999, 0.8328, 0.5219], ["Ga", 1.0, 0.3333, 0.5214], ["N", 0.0, 0.5, 0.5082], ["N", 0.1667, 0.8333, 0.5082], ["N", 0.0, 0.0, 0.5082], ["N", 0.1667, 0.3333, 0.5082], ["N", 0.3333, 0.6667, 0.5082], ["N", 0.3333, 0.1667, 0.5082], ["N", 0.5, 0.5, 0.5082], ["N", 0.6667, 0.8333, 0.5082], ["N", 0.5, 0.0, 0.5082], ["N", 0.6667, 0.3333, 0.5082], ["N", 0.8333, 0.6667, 0.5082], ["N", 0.8333, 0.1667, 0.5082], ["Ga", 0.0, 0.5, 0.4681], ["Ga", 0.1667, 0.8333, 0.4681], ["Ga", 0.0, 0.0, 0.4681], ["Ga", 0.1667, 0.3333, 0.4681], ["Ga", 0.3333, 0.6667, 0.4681], ["Ga", 0.3333, 0.1667, 0.4681], ["Ga", 0.5, 0.5, 0.4681], ["Ga", 0.6667, 0.8333, 0.4681], ["Ga", 0.5, 0.0, 0.4681], ["Ga", 0.6667, 0.3333, 0.4681], ["Ga", 0.8333, 0.6667, 0.4681], ["Ga", 0.8333, 0.1667, 0.4681], ["N", 0.1667, 0.6667, 0.455], ["N", 0.3333, 1.0, 0.455], ["N", 0.1667, 0.1667, 0.455], ["N", 0.3333, 0.5, 0.455], ["N", 0.5, 0.8333, 0.455], ["N", 0.5, 0.3333, 0.455], ["N", 0.6667, 0.6667, 0.455], ["N", 0.8333, 1.0, 0.455], ["N", 0.6667, 0.1667, 0.455], ["N", 0.8333, 0.5, 0.455], ["N", 0.0, 0.8333, 0.455], ["N", 1.0, 0.3333, 0.455], ["Ga", 0.1667, 0.6667, 0.415], ["Ga", 0.3333, 1.0, 0.415], ["Ga", 0.1667, 0.1667, 0.415], ["Ga", 0.3333, 0.5, 0.415], ["Ga", 0.5, 0.8333, 0.415], ["Ga", 0.5, 0.3333, 0.415], ["Ga", 0.6667, 0.6667, 0.415], ["Ga", 0.8333, 1.0, 0.415], ["Ga", 0.6667, 0.1667, 0.415], ["Ga", 0.8333, 0.5, 0.415], ["Ga", 0.0, 0.8333, 0.415], ["Ga", 1.0, 0.3333, 0.415], ["N", 0.0, 0.5, 0.4019], ["N", 0.1667, 0.8333, 0.4019], ["N", 0.0, 0.0, 0.4019], ["N", 0.1667, 0.3333, 0.4019], ["N", 0.3333, 0.6667, 0.4019], ["N", 0.3333, 0.1667, 0.4019], ["N", 0.5, 0.5, 0.4019], ["N", 0.6667, 0.8333, 0.4019], ["N", 0.5, 0.0, 0.4019], ["N", 0.6667, 0.3333, 0.4019], ["N", 0.8333, 0.6667, 0.4019], ["N", 0.8333, 0.1667, 0.4019], ["Ga", 0.0, 0.5, 0.3618], ["Ga", 0.1667, 0.8333, 0.3618], ["Ga", 0.0, 0.0, 0.3618], ["Ga", 0.1667, 0.3333, 0.3618], ["Ga", 0.3333, 0.6667, 0.3618], ["Ga", 0.3333, 0.1667, 0.3618], ["Ga", 0.5, 0.5, 0.3618], ["Ga", 0.6667, 0.8333, 0.3618], ["Ga", 0.5, 0.0, 0.3618], ["Ga", 0.6667, 0.3333, 0.3618], ["Ga", 0.8333, 0.6667, 0.3618], ["Ga", 0.8333, 0.1667, 0.3618], ["N", 0.1667, 0.6667, 0.3487], ["N", 0.3333, 1.0, 0.3487], ["N", 0.1667, 0.1667, 0.3487], ["N", 0.3333, 0.5, 0.3487], ["N", 0.5, 0.8333, 0.3487], ["N", 0.5, 0.3333, 0.3487], ["N", 0.6667, 0.6667, 0.3487], ["N", 0.8333, 1.0, 0.3487], ["N", 0.6667, 0.1667, 0.3487], ["N", 0.8333, 0.5, 0.3487], ["N", 0.0, 0.8333, 0.3487], ["N", 1.0, 0.3333, 0.3487], ["H", 0.3333, 1.0, 0.3278], ["H", 0.1667, 0.1667, 0.3278], ["H", 0.3333, 0.5, 0.3278], ["H", 0.5, 0.8333, 0.3278], ["H", 0.6667, 0.6667, 0.3278], ["H", 0.6667, 0.1667, 0.3278], ["H", 0.8333, 0.5, 0.3278], ["H", 0.0, 0.8333, 0.3278], ["H", 1.0, 0.3333, 0.3278], ["Ga", 0.0033, 0.5043, 0.0001], ["Ga", 0.1677, 0.8359, 0.9988], ["Ga", 0.0033, 0.0064, 0.9992], ["Ga", 0.1652, 0.3338, 0.0005], ["Ga", 0.3344, 0.6685, 0.002], ["Ga", 0.3352, 0.1672, 0.9994], ["Ga", 0.4976, 0.5012, 0.0016], ["Ga", 0.6682, 0.8348, 0.9976], ["Ga", 0.5018, 0.003, 0.0004], ["Ga", 0.6663, 0.335, 0.0018], ["Ga", 0.8316, 0.6665, 0.9997], ["Ga", 0.8325, 0.1661, 0.9987], ["N", 0.1681, 0.6712, 0.0134], ["N", 0.3334, 0.0005, 0.0129], ["N", 0.1692, 0.1688, 0.0129], ["N", 0.331, 0.5, 0.0142], ["N", 0.5042, 0.836, 0.0129], ["N", 0.4986, 0.3345, 0.0137], ["N", 0.667, 0.6693, 0.0126], ["N", 0.8338, 0.0004, 0.012], ["N", 0.669, 0.1686, 0.0134], ["N", 0.8354, 0.5033, 0.0132], ["N", 0.9996, 0.8357, 0.0119], ["N", 0.9979, 0.3338, 0.0127], ["Ga", 0.1666, 0.6676, 0.0532], ["Ga", 0.3332, 0.9999, 0.0529], ["Ga", 0.1672, 0.1669, 0.0529], ["Ga", 0.3327, 0.4996, 0.0537], ["Ga", 0.5015, 0.8341, 0.0529], ["Ga", 0.4993, 0.333, 0.0534], ["Ga", 0.6671, 0.6678, 0.0529], ["Ga", 0.8332, 0.9999, 0.0524], ["Ga", 0.6674, 0.1667, 0.0532], ["Ga", 0.834, 0.5008, 0.0532], ["Ga", 0.0002, 0.8339, 0.0525], ["Ga", 0.9993, 0.3331, 0.0528], ["N", 0.0, 0.5, 0.0663], ["N", 0.1667, 0.8333, 0.0663], ["N", 0.0, 0.0, 0.0663], ["N", 0.1667, 0.3333, 0.0663], ["N", 0.3333, 0.6667, 0.0663], ["N", 0.3333, 0.1667, 0.0663], ["N", 0.5, 0.5, 0.0663], ["N", 0.6667, 0.8333, 0.0663], ["N", 0.5, 0.0, 0.0663], ["N", 0.6667, 0.3333, 0.0663], ["N", 0.8333, 0.6667, 0.0663], ["N", 0.8333, 0.1667, 0.0663], ["Ga", 0.0, 0.5, 0.1064], ["Ga", 0.1667, 0.8333, 0.1064], ["Ga", 0.0, 0.0, 0.1064], ["Ga", 0.1667, 0.3333, 0.1064], ["Ga", 0.3333, 0.6667, 0.1064], ["Ga", 0.3333, 0.1667, 0.1064], ["Ga", 0.5, 0.5, 0.1064], ["Ga", 0.6667, 0.8333, 0.1064], ["Ga", 0.5, 0.0, 0.1064], ["Ga", 0.6667, 0.3333, 0.1064], ["Ga", 0.8333, 0.6667, 0.1064], ["Ga", 0.8333, 0.1667, 0.1064], ["N", 0.1667, 0.6667, 0.1195], ["N", 0.3333, 1.0, 0.1195], ["N", 0.1667, 0.1667, 0.1195], ["N", 0.3333, 0.5, 0.1195], ["N", 0.5, 0.8333, 0.1195], ["N", 0.5, 0.3333, 0.1195], ["N", 0.6667, 0.6667, 0.1195], ["N", 0.8333, 1.0, 0.1195], ["N", 0.6667, 0.1667, 0.1195], ["N", 0.8333, 0.5, 0.1195], ["N", 0.0, 0.8333, 0.1195], ["N", 1.0, 0.3333, 0.1195], ["Ga", 0.1667, 0.6667, 0.1595], ["Ga", 0.3333, 1.0, 0.1595], ["Ga", 0.1667, 0.1667, 0.1595], ["Ga", 0.3333, 0.5, 0.1595], ["Ga", 0.5, 0.8333, 0.1595], ["Ga", 0.5, 0.3333, 0.1595], ["Ga", 0.6667, 0.6667, 0.1595], ["Ga", 0.8333, 1.0, 0.1595], ["Ga", 0.6667, 0.1667, 0.1595], ["Ga", 0.8333, 0.5, 0.1595], ["Ga", 0.0, 0.8333, 0.1595], ["Ga", 1.0, 0.3333, 0.1595], ["N", 0.0, 0.5, 0.1726], ["N", 0.1667, 0.8333, 0.1726], ["N", 0.0, 0.0, 0.1726], ["N", 0.1667, 0.3333, 0.1726], ["N", 0.3333, 0.6667, 0.1726], ["N", 0.3333, 0.1667, 0.1726], ["N", 0.5, 0.5, 0.1726], ["N", 0.6667, 0.8333, 0.1726], ["N", 0.5, 0.0, 0.1726], ["N", 0.6667, 0.3333, 0.1726], ["N", 0.8333, 0.6667, 0.1726], ["N", 0.8333, 0.1667, 0.1726], ["Ga", 0.0, 0.5, 0.2127], ["Ga", 0.1667, 0.8333, 0.2127], ["Ga", 0.0, 0.0, 0.2127], ["Ga", 0.1667, 0.3333, 0.2127], ["Ga", 0.3333, 0.6667, 0.2127], ["Ga", 0.3333, 0.1667, 0.2127], ["Ga", 0.5, 0.5, 0.2127], ["Ga", 0.6667, 0.8333, 0.2127], ["Ga", 0.5, 0.0, 0.2127], ["Ga", 0.6667, 0.3333, 0.2127], ["Ga", 0.8333, 0.6667, 0.2127], ["Ga", 0.8333, 0.1667, 0.2127], ["N", 0.1667, 0.6667, 0.2258], ["N", 0.3333, 1.0, 0.2258], ["N", 0.1667, 0.1667, 0.2258], ["N", 0.3333, 0.5, 0.2258], ["N", 0.5, 0.8333, 0.2258], ["N", 0.5, 0.3333, 0.2258], ["N", 0.6667, 0.6667, 0.2258], ["N", 0.8333, 1.0, 0.2258], ["N", 0.6667, 0.1667, 0.2258], ["N", 0.8333, 0.5, 0.2258], ["N", 0.0, 0.8333, 0.2258], ["N", 1.0, 0.3333, 0.2258], ["H", 0.3333, 1.0, 0.2467], ["H", 0.1667, 0.1667, 0.2467], ["H", 0.3333, 0.5, 0.2467], ["H", 0.5, 0.8333, 0.2467], ["H", 0.6667, 0.6667, 0.2467], ["H", 0.6667, 0.1667, 0.2467], ["H", 0.8333, 0.5, 0.2467], ["H", 0.0, 0.8333, 0.2467], ["H", 1.0, 0.3333, 0.2467], ["Zn", 0.6699, 0.0072, 0.6339], ["Zn", 0.0988, 0.222, 0.7815], ["Zn", 0.198, 0.987, 0.7807], ["Hf", 0.4764, 0.4739, 0.8851], ["O", 0.9785, 0.2034, 0.9103], ["Zn", 0.3546, 0.1618, 0.7251], ["Zn", 0.8962, 0.7122, 0.6889], ["Zn", 0.1489, 0.3324, 0.8919], ["Zn", 0.2324, 0.5243, 0.8394], ["Zn", 0.4289, 0.8889, 0.7838], ["Zn", 0.2173, 0.5622, 0.7787], ["O", 0.4752, 0.6256, 0.9133], ["O", 0.8207, 0.3519, 0.9219], ["O", 0.6677, 0.8312, 0.9585], ["O", 0.0299, 0.4288, 0.8636], ["Zn", 0.3082, 0.878, 0.8429], ["O", 0.6683, 0.3235, 0.6143], ["Zn", 0.9215, 0.4267, 0.8304], ["Zn", 0.6777, 0.4641, 0.7945], ["O", 0.5055, 0.4977, 0.613], ["Zn", 0.4986, 0.3406, 0.9463], ["Zn", 0.9501, 0.5713, 0.7454], ["O", 0.7682, 0.4799, 0.8328], ["O", 0.1607, 0.8384, 0.9603], ["O", 0.5063, 0.2957, 0.8075], ["O", 0.1827, 0.5133, 0.7059], ["Zn", 0.6611, 0.4852, 0.6324], ["Hf", 0.8392, 0.8503, 0.6402], ["O", 0.2812, 0.894, 0.8038], ["Zn", 0.5025, 0.8413, 0.9456], ["Hf", 0.0129, 0.6712, 0.6352], ["Hf", 0.3178, 0.5006, 0.9405], ["Zn", 0.1001, 0.7133, 0.7975], ["Zn", 0.8344, 0.4986, 0.9463], ["Zn", 0.7535, 0.1442, 0.7842], ["Zn", 0.7412, 0.8282, 0.8815], ["O", 0.5415, 0.1882, 0.7179], ["Zn", 0.3068, 0.4678, 0.7284], ["O", 0.4926, 0.3103, 0.8685], ["O", 0.3449, 0.1671, 0.9613], ["O", 0.2381, 0.9937, 0.7434], ["Zn", 0.1898, 0.1599, 0.9391], ["O", 0.3508, 0.5053, 0.6567], ["O", 0.1494, 0.6325, 0.6574], ["Zn", 0.8618, 0.011, 0.7362], ["Zn", 0.6648, 0.7761, 0.7091], ["O", 0.3741, 0.0594, 0.6605], ["O", 0.6968, 0.9716, 0.7131], ["O", 0.1655, 0.181, 0.655], ["O", 0.6512, 0.1253, 0.6658], ["Zn", 0.1462, 0.216, 0.6912], ["O", 0.1666, 0.1262, 0.8036], ["O", 0.579, 0.0435, 0.7672], ["Zn", 0.8169, 0.1271, 0.6848], ["O", 0.9884, 0.9889, 0.6125], ["O", 0.6225, 0.6397, 0.8654], ["O", 0.5075, 0.9966, 0.6116], ["Zn", 0.7616, 0.6523, 0.8391], ["O", 0.8299, 0.1603, 0.9602], ["O", 0.6312, 0.9114, 0.8914], ["O", 0.8394, 0.0158, 0.6553], ["O", 0.514, 0.1373, 0.9127], ["O", 0.4108, 0.7115, 0.7828], ["O", 0.3221, 0.306, 0.7121], ["Zn", 0.8295, 0.7593, 0.7733], ["Zn", 0.5608, 0.2325, 0.6779], ["O", 0.016, 0.0189, 0.9607], ["Zn", 0.1873, 0.5016, 0.6342], ["Zn", 0.4317, 0.7601, 0.8908], ["O", 0.0111, 0.5177, 0.9622], ["O", 0.9476, 0.3271, 0.6641], ["O", 0.7489, 0.7385, 0.6756], ["O", 0.1617, 0.3363, 0.9626], ["Zn", 0.9902, 0.341, 0.9427], ["O", 0.0193, 0.679, 0.7105], ["O", 0.5552, 0.3895, 0.6647], ["O", 0.3787, 0.8514, 0.7105], ["O", 0.669, 0.8193, 0.6147], ["Zn", 0.0022, 0.3112, 0.7366], ["O", 0.7593, 0.2464, 0.8153], ["Zn", 0.194, 0.0252, 0.6433], ["O", 0.4853, 0.5024, 0.9637], ["Zn", 0.549, 0.9943, 0.729], ["O", 0.2955, 0.4306, 0.867], ["O", 0.2951, 0.7117, 0.8611], ["O", 0.1575, 0.3379, 0.6124], ["O", 0.0995, 0.5487, 0.8123], ["Zn", 0.6558, 0.3378, 0.8997], ["O", 0.6618, 0.3401, 0.9643], ["O", 0.3369, 0.6635, 0.9643], ["O", 0.4731, 0.0564, 0.8531], ["O", 0.9877, 0.5037, 0.6116], ["Hf", 0.6094, 0.2555, 0.8375], ["O", 0.3315, 0.1716, 0.6127], ["O", 0.4653, 0.8064, 0.6568], ["O", 0.9112, 0.1494, 0.7676], ["O", 0.5113, 0.009, 0.9627], ["Zn", 0.8925, 0.297, 0.8892], ["O", 0.6827, 0.6483, 0.8008], ["Zn", 0.4586, 0.9575, 0.6766], ["O", 0.2022, 0.0283, 0.9106], ["O", 0.8123, 0.819, 0.7391], ["O", 0.1349, 0.6714, 0.7601], ["Zn", 0.695, 0.3295, 0.7358], ["Zn", 0.1236, 0.6031, 0.8848], ["O", 0.1739, 0.3891, 0.7591], ["Zn", 0.3597, 0.1123, 0.8815], ["Zn", 0.3423, 0.304, 0.8139], ["Zn", 0.0539, 0.9464, 0.8276], ["Hf", 0.0122, 0.4973, 0.6878], ["Zn", 0.8376, 0.3248, 0.6319], ["Zn", 0.6669, 0.1809, 0.945], ["Zn", 0.5012, 0.6257, 0.7987], ["Zn", 0.5916, 0.0561, 0.8845], ["Zn", 0.4626, 0.4661, 0.6845], ["Zn", 0.9889, 0.8374, 0.9476], ["O", 0.017, 0.8426, 0.655], ["O", 0.8885, 0.3869, 0.7231], ["Zn", 0.2059, 0.8115, 0.7284], ["Zn", 0.8699, 0.0271, 0.9364], ["O", 0.8254, 0.6628, 0.9606], ["O", 0.3138, 0.338, 0.9175], ["O", 0.1845, 0.9554, 0.8569], ["O", 0.8314, 0.6647, 0.6151], ["O", 0.3531, 0.8246, 0.9208], ["Zn", 0.4881, 0.153, 0.627], ["O", 0.4785, 0.6106, 0.7103], ["O", 0.0009, 0.8222, 0.7953], ["Zn", 0.1773, 0.684, 0.941], ["O", 0.7638, 0.4829, 0.7602], ["O", 0.9011, 0.8412, 0.8559], ["Zn", 0.4876, 0.6586, 0.6318], ["Zn", 0.3253, 0.3362, 0.6324], ["Zn", 0.3483, 0.996, 0.9374], ["O", 0.6159, 0.4753, 0.9168], ["O", 0.1798, 0.8264, 0.6127], ["O", 0.9822, 0.1672, 0.711], ["O", 0.8338, 0.1657, 0.6122], ["Zn", 0.346, 0.8229, 0.628], ["Hf", 0.0428, 0.8711, 0.8884], ["Zn", 0.653, 0.6549, 0.9413], ["O", 0.1669, 0.5086, 0.9174], ["Zn", 0.0041, 0.1665, 0.6318], ["O", 0.8766, 0.5445, 0.6643], ["O", 0.8881, 0.8718, 0.9134], ["O", 0.043, 0.706, 0.9016], ["Zn", 0.358, 0.6706, 0.6875], ["O", 0.7212, 0.2539, 0.8716], ["O", 0.3303, 0.6559, 0.61], ["O", 0.3276, 0.4651, 0.8112]]}, "definitions": "The barrier for holes is the channel's valence edge less the insulator's, and that for electrons is the insulator's conduction edge less the channel's. By our own rule, the glass's valence edge passes over one filled level for every 20 anions, which in oxides usually puts it 0.2 to 0.7 eV under the highest, and with nitrogen can put it further. Its conduction edge passes over up to as many empty levels that are spread over fewer than ten atoms.", "run_times": ["r²SCAN and HSE06 on the channel's crystal (4 atoms): 11 s on 16 vCPUs (Intel Xeon).", "melt, quench and vibrations of the glass with PET-MAD, 6 runs (134 atoms): 1,139 to 3,505 s each on 4 vCPUs (AMD EPYC, Intel Xeon).", "r²SCAN relaxation of the glass in the DFT code, 6 runs (134 atoms): 157 to 312 s each on 16 vCPUs (AMD EPYC, Intel Xeon).", "levels of the glass in the DFT code, once with HSE06 and twice with dielectric-dependent PBE0, 6 runs (134 atoms): 590 to 1,061 s each on 16 vCPUs (AMD EPYC, Intel Xeon).", "melt and quench of the insulator on the channel with PET-MAD, 10 runs (318 atoms): 1,080 to 5,037 s each on 16 vCPUs (AMD EPYC, Intel Xeon).", "r²SCAN relaxation of the stack in the DFT code, 10 runs (408 atoms): 407 to 1,133 s each on 16 vCPUs (AMD EPYC, Intel Xeon)."]}